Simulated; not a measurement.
{"formula": "Ba2InReO6", "space_group": "Fm-3m", "property": "band gap", "method": {"name": "HSE06, without phonons or spin–orbit coupling", "program": "dft", "known_error": "In our one test on a magnet of a 4d or 5d metal HSE06's gap was about 2 eV wider than the measured one, and in 44 magnetic insulators of 3d metals it missed by 0.7 eV on average."}, "notes": ["The least direct gap is taken within one spin.", "HSE06's band edges were sought on its k-mesh, at points where the ground state's bands lie at or near their edges, and where its own levels pointed to a narrower gap. So a place that symmetry doesn't fix is usually taken from those bands, and is only rough.", "HSE06 with spin–orbit coupling isn't set up here for magnets.", "Spin–orbit coupling, which is left out, may change this gap.", "Coordinates of k are in the reciprocal axes of the conventional cell.", "The remaining notes are on the crystal's structure and ground state.", "Without a U, r²SCAN can turn an insulating oxide or halide with moments into a metal.", "The magnetic orders were compared without spin–orbit coupling, which is strong on Re, and can change which is lowest.", "r²SCAN can give a metal moments that are too large, or that the real one lacks, and can choose the wrong order."], "caution": "Some of these results are doubtful; see the notes after them.", "structure": {"cell": {"a": 8.245}, "sites": [["Ba", "8c", 0.25, 0.25, 0.25], ["In", "4a", 0, 0, 0], ["Re", "4b", 0.5, 0.5, 0.5], ["O", "24e", 0.2609, 0, 0]], "relaxed_in": "r²SCAN", "starting_structure": "a calculated one from the Materials Cloud three-dimensional crystals database, as copied in the data set Massive Atomic Diversity"}, "values": {"band_gap_eV": 0.98, "gap_type": "indirect", "valence_top_at": "X", "conduction_bottom_at": "near k = (0.4, 0.4, 0.4)", "least_direct_gap_eV": 1.4, "least_direct_gap_at": "near k = (0.6, 0.6, 0.2)", "band_gap_with_spin_orbit_eV": null}, "ground_state": {"method": "r²SCAN", "program": "dft", "energy_above_hull_meV_per_atom": 8, "band_gap_eV": 0.0, "band_gap_with_spin_orbit_eV": 0.0, "magnetic_order": "ferromagnetic"}, "notes_on_the_results": {"notes": ["Both edges belong to the majority spin.", "HSE06's state is the lower of two that were found with the d or f orbitals filled differently, by 30 meV per atom.", "HSE06 can hold up moments and open a false gap in a compound of a 4d or 5d metal that is really a metal, as many ruthenates and molybdates are.", "The structure was relaxed as a metal's, since r²SCAN leaves it no gap.", "The remaining notes are on the crystal's structure and ground state.", "The Re ions lie on a symmetry axis and, by a rough count from the net moment, may have their d level partly filled. Uniform strains that split it led to no clearly lower state, but no run started from a Jahn–Teller distortion that alternates from ion to ion. So r²SCAN could have missed a gap that needs such a distortion, or an order of the orbitals or charges."]}, "run_times": {"this_property": ["HSE06 single point with band energies, 2 runs (10 atoms, 5×5×5 k-mesh, bands at 7 k-points, spin-polarised): 2.5 to 3.0 min each on 16 vCPUs (AMD EPYC).", "PBEsol+U single point, 2 runs (10 atoms, 16 k-points, spin-polarised): 4 to 5 s each on 4 vCPUs (AMD EPYC).", "PBEsol+U search for the lowest filling of the orbitals (10 atoms, 16 k-points, spin-polarised, light settings): 33 s on 4 vCPUs (AMD EPYC).", "PBEsol+U single point, 2 runs (10 atoms, 16 k-points, spin-polarised): 6 s each on 4 vCPUs (AMD EPYC).", "Together these used 91 vCPU-minutes."]}}